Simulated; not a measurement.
{"formula": "Ru3IrO8", "space_group": "Immm", "property": "a calculation that gave no result", "of": {"calculation": "a search for hops in a learned potential", "settings": {"ion": "O", "by": "interstitial"}}, "method": {"name": "a search for hops in a learned potential, for the crystal as relaxed in r²SCAN", "program": "UPET 0.3.1, and the DFT code"}, "notes": ["The remaining notes are on the crystal's structure and ground state.", "Without a U, r²SCAN can turn an insulating oxide or halide with moments into a metal.", "The magnetic orders were compared without spin–orbit coupling, which is strong on Ru, and can change which is lowest.", "r²SCAN can give a metal moments that are too large, or that the real one lacks, and can choose the wrong order."], "structure": {"cell": {"a": 6.259, "b": 6.347, "c": 6.341}, "sites": [["Ru", "2a", 0, 0, 0], ["Ru", "4f", 0.2507, 0.5, 0], ["Ir", "2b", 0, 0.5, 0.5], ["O", "4i", 0, 0, 0.3058], ["O", "4j", 0.5, 0, 0.3061], ["O", "8n", 0.2496, 0.1941, 0]], "relaxed_in": "r²SCAN", "starting_structure": "an ordered model of a disordered alloy, made by putting other elements into a structure from the Materials Project or the Crystallography Open Database and relaxing it with the learned potential PET-OMat"}, "ground_state": {"method": "r²SCAN", "program": "dft", "energy_above_hull_meV_per_atom": 0, "magnetic_order": "ferrimagnetic"}, "notes_on_the_results": {"notes": ["No barrier is given for interstitial O, since the search in the learned potential failed to reach the saddle of a hop that may decide the barrier. So DFT had no sound path to calculate. The search ran in the learned potential PET-OMat, in a supercell of 48 atoms that repeats every 8.9 Å, with the crystal's lattice held. The interstitial and its saddles were then relaxed again in a cell of 288 atoms (15.4 Å), whose energies are given. The interstitial can rest in several forms. Form A is at (0.36, 0.34, 0.26), with 2 Ru at 1.93 to 1.96 Å, 1 more Ru at 2.77 Å and 2 Ir at 2.86 to 2.95 Å. Form B, which is as low, is at (0.38, 0.25, 0.34), with 2 Ru at 1.93 to 1.96 Å and 2 Ir at 2.80 to 3.12 Å. Form C, which is 0.27 eV higher, is at (0.00, 0.12, 0.23), with 1 Ru at 1.87 Å and 1 O at 1.42 Å. Form D, which is 0.34 eV higher, is at (0.50, 0.20, 0.37), with 3 Ru at 2.01 to 2.11 Å, 1 Ir at 2.76 Å, 4 O at 2.00 to 2.32 Å and 1 more O at 2.44 Å. Energies are counted from the interstitial's lowest form. The interstitial's lowest hop is one from form C to form C, in which 2 atoms move together, by 0.91 and 0.91 Å, with its saddle at 0.28 eV. Of 23 candidate hops, 3 were followed to a saddle, and 2 of those proved to be several hops in a row. Halfway along, and roughly relaxed by the potential in the smaller cell, 2 hops whose saddles weren't reached lie at 0.11 eV and 0.43 eV. The search broke down there, so that is no result. Every barrier, place, length and energy here, but the perfect crystal's, comes from structures that the learned potential relaxed and DFT didn't. Fixed settings of the search for hops, unless a run says otherwise: BFGS relaxes the defect's forms to 0.015 eV/Å or for 150 steps, whichever comes first. A band starts with 5 to 9 images between its ends, and has springs of 1 eV/Å² and the improved tangent. FIRE moves it to 0.3 eV/Å or for 25 steps, and then, with its top image climbing and looser limits for the others, to 0.04 eV/Å or for 80 steps. A band that passes a resting place is split there. A top image that hasn't settled is then moved on its own, by BFGS. A hop is given up if its ends relax to other places, if over 0.12 eV/Å is left on its top image, or if an atom jumps over 2.2 Å between images. In a larger cell BFGS relaxes each form and saddle to 0.01 eV/Å or for 110 steps, with a saddle kept from moving along its band. Any band still running 120 minutes into the search is stopped, and so is any relaxation at 180 minutes. Within one search, any second potential only recalculates the energies, with no atom moved, and its figures aren't given here."]}, "run_times": {"this_calculation": ["The learned potential PET-OMat, relaxations and nudged elastic bands for an interstitial's hops (49 atoms, at least 3 paths, minima and saddles relaxed again with 289 atoms): 13 min on 16 vCPUs (Intel Xeon)."]}}